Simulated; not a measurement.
{"formula": "VAsP", "space_group": "C2/m", "property": "plasma frequency and Fermi velocity", "method": {"name": "r²SCAN", "program": "The DFT code and BoltzTraP2 26.3.1", "known_error": "In our tests on 28 metals, its plasma frequencies missed the measured ones by 13% in the median and were mostly too high, most of all in the magnets Fe and FeSn, at 1.7 and 2.6 times the measured."}, "notes": ["BoltzTraP2 interpolated the bands from 4912 irreducible k-points. The sums over the Fermi surface are at 300 K, without spin–orbit coupling. The plasma frequency is Drude's, unscreened. All electrons are taken to have one mean free path λ, which isn't calculated. Correlations that make electrons heavier are left out."], "caution": "Some of these results are doubtful; see the notes after them.", "values": {"plasma_frequency_eV": 1.3, "rms_fermi_velocity_1e5_m_per_s": 2.77, "resistivity_times_mean_free_path_1e-16_ohm_m2": 89.6, "lowest_plasma_frequency_eV": 1.06, "highest_plasma_frequency_eV": 1.66, "resistivity_times_mean_free_path_along_best_axis_1e-16_ohm_m2": 64.4, "resistivity_times_mean_free_path_along_worst_axis_1e-16_ohm_m2": 114}, "structure": {"cell": {"a": 8.747, "b": 3.207, "c": 7.282, "beta": 120.22}, "sites": [["V", "4i", 0.1615, 0, 0.2065], ["As", "4i", 0.4051, 0, 0.1084], ["P", "4i", 0.141, 0, 0.5303]], "relaxed_in": "r²SCAN", "starting_structure": "a calculated one from the Open Quantum Materials Database"}, "ground_state": {"method": "r²SCAN", "program": "dft", "energy_above_hull_meV_per_atom": 75, "magnetic_order": "none"}, "notes_on_the_results": {"notes": ["The plasma frequency is 1.66 eV at 11° from the normal to the ab plane, 1.07 along b and 1.06 at 11° from a, with a root mean square of 1.30. On their own k-mesh, these sums have 0.12 states per eV and atom at the Fermi level.", "The resistivity times λ is 64.4 × 10⁻¹⁶ Ω m² at 18° from [101], 109 along b and 114 at 6° from [10−1], with a harmonic mean of 89.6.", "In this method it has few carriers, whose number rests on a slight overlap of the bands, so these figures are only rough."]}, "run_times": {"this_property": ["r²SCAN single point with band energies (6 atoms, 480 k-points, bands at 224 k-points): 15 s on 4 vCPUs (AMD EPYC).", "r²SCAN single point with band energies, 7 runs (6 atoms, 480 k-points): from 6 s (bands at 320 k-points) to 18 s (bands at 2,456 k-points) on 16 vCPUs (AMD EPYC), summing to 80 s.", "BoltzTraP2, band interpolation and Boltzmann transport, 3 runs (6 atoms, 5 bands): from 6 s (224 irreducible k-points) to 16 s (1,691 irreducible k-points) on 4 vCPUs (Intel Xeon), summing to 29 s.", "BoltzTraP2, band interpolation and Boltzmann transport (6 atoms, 5 bands, 4,912 irreducible k-points): 76 s on 32 vCPUs (AMD EPYC).", "Together these used 65 vCPU-minutes."]}}